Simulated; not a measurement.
{"formula": "CsH", "space_group": "Fm-3m", "property": "refractive index and optical absorption", "method": {"name": "r²SCAN+rVV10 by independent particles, moved to HSE06's gap, without excitons, local fields, phonons or spin–orbit coupling", "program": "dft", "known_error": "In our tests on 54 crystals with direct gaps over 1.2 eV, it missed the refractive index measured below the gap by 3% on average, while Abbe numbers were about a quarter too high, and absorption near the edge was often only half the measured."}, "notes": ["The onsets share the error of HSE06's gap. In our tests on 150 semiconductors to which it gave 1 to 4 eV, HSE06 missed the measured gap by 0.3 eV on average, and was up to about 1 eV too narrow in ionic ones.", "The remaining notes are on the crystal's structure and ground state.", "A real form can lie above another if it is made at high pressure or temperature. DFT can also misrank two forms, as r²SCAN puts rutile above anatase, and hcp Co above bcc.", "The gap in r²SCAN+rVV10 is typically 20 to 30% too narrow, by our tests."], "values": {"refractive_index_at_long_wavelengths": 1.7, "electronic_permittivity": 2.9, "refractive_index_at_589_nm": 1.76, "abbe_number": 14, "onset_of_direct_absorption_at_1_per_μm_eV": 3.22, "onset_above_band_gap_eV": 0.0, "onset_of_direct_absorption_at_10_per_μm_eV": 3.94, "direct_absorption_at_589_nm_per_μm": 0, "efficiency_of_an_ideal_solar_cell_0.5_μm_thick_by_direct_absorption_percent": 2.7}, "measured": ["Measured: refractive index 1.28 (at 589 nm)."], "structure": {"cell": {"a": 6.288}, "sites": [["Cs", "4a", 0, 0, 0], ["H", "4b", 0.5, 0.5, 0.5]], "relaxed_in": "r²SCAN+rVV10", "starting_structure": "a measured one from the Crystallography Open Database"}, "ground_state": {"method": "r²SCAN+rVV10", "program": "dft", "energy_above_hull_meV_per_atom": 6, "magnetic_order": "none"}, "notes_on_the_results": {"notes": ["Every transition is moved up by 0.67 eV, which makes the least direct gap 3.22 eV, as in HSE06. That is also its band gap.", "The transition across r²SCAN+rVV10's least direct gap, at L, is allowed: its Kane energy 2|p|²/m is 1.23 eV, as a mean over polarisations.", "Up to 10 eV, the mean ε₂, smoothed, has peaks of 1.8 at 4.8 eV, 3.8 at 6.0 eV, 3.4 at 7.4 eV and 1.8 at 8.3 eV.", "The remaining notes are on the crystal's structure and ground state.", "The crystal lies 6 meV per atom above another structure of this formula, one from the Materials Project in space group Pm-3m."]}, "run_times": {"this_property": ["HSE06 single point with band energies (2 atoms, 5×5×5 k-mesh, bands at 1 k-point): 6 s on 16 vCPUs (AMD EPYC).", "r²SCAN+rVV10 single point with independent-particle optics, 2 runs (2 atoms, 7×7×7 k-mesh): 3 s (1 k-point for the optics, 6 empty bands) and 5 s (12 empty bands) on 4 vCPUs (AMD EPYC).", "Together these used 2.1 vCPU-minutes."]}}